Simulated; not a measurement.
{"formula": "HfZrZn2Ga2", "space_group": "P-3m1", "property": "electric field gradients and quadrupole couplings", "method": {"name": "r²SCAN", "program": "dft", "known_error": "In our tests on 74 crystals, 83 quadrupole couplings of various elements lay typically 10% from the measured ones, and within 25% four times in five, though small ones can be far off."}, "notes": ["The gradients are for atoms at rest. Vzz is the tensor's principal value of largest size. A coupling is the size of eQVzz/h, for the isotope's tabulated quadrupole moment Q (Stone, IAEA, INDC(NDS)-0833, 2021).", "Spin–orbit coupling is left out, which can move the gradients at and beside Hf. In our tests it moved some heavy elements' by next to nothing, and Bi's in Bi₂Se₃ by over half."], "caution": "Some of these results are doubtful; see the notes after them.", "values": {"sites": {"Hf": {"Vzz_1e21_V_per_m2": -24.2, "asymmetry": 0.0, "isotope": "177Hf", "quadrupole_coupling_size_MHz": 1969, "highest_NQR_line_MHz": 422}, "Zr": {"Vzz_1e21_V_per_m2": -10.2, "asymmetry": 0.0, "isotope": "91Zr", "quadrupole_coupling_size_MHz": 43.5, "highest_NQR_line_MHz": 13.0}, "Zn": {"Vzz_1e21_V_per_m2": 3.21, "asymmetry": 0.0, "isotope": "67Zn", "quadrupole_coupling_size_MHz": 9.46, "highest_NQR_line_MHz": 2.84}, "Ga": {"Vzz_1e21_V_per_m2": 4.31, "asymmetry": 0.0, "Vzz_axis": "along c", "isotope": "69Ga", "quadrupole_coupling_size_MHz": 17.8, "highest_NQR_line_MHz": 8.9}}}, "structure": {"cell": {"a": 4.253, "c": 6.442}, "sites": [["Hf", "1a", 0, 0, 0], ["Zr", "1b", 0, 0, 0.5], ["Zn", "2d", "1/3", "2/3", 0.2438], ["Ga", "2d", "1/3", "2/3", 0.7538]], "relaxed_in": "r²SCAN", "starting_structure": "a calculated one from the Open Quantum Materials Database"}, "ground_state": {"method": "r²SCAN", "program": "dft", "energy_above_hull_meV_per_atom": 13, "magnetic_order": "none"}, "notes_on_the_results": {"notes": ["By Löwdin's projections, Ga's p orbital along the axis of Vzz holds 0.98 electrons, and the two across it 1.03 each on average. These counts move charge from anions to cations, so they compare only between sites with like neighbours, and to about 0.03 electron. In our tests an imbalance of under 0.2 electron followed the gradient poorly.", "At Hf, Zr and Zn, a coarser mesh of k-points may change the gradient by up to a quarter, or by 0.04 × 10²¹ V/m² where it is small."]}, "run_times": {"this_property": ["r²SCAN single point with electric field gradients (6 atoms, 4,500 k-points): 16 s on 16 vCPUs (AMD EPYC).", "r²SCAN single point with electric field gradients (6 atoms, 2,250 k-points): 30 s on 4 vCPUs (Intel Xeon).", "r²SCAN single point (6 atoms, 972 k-points): 22 s on 4 vCPUs (Intel Xeon).", "Together these used 7.7 vCPU-minutes."]}}